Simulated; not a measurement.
{"formula": "Tl2CrNpO8", "space_group": "Cmmm", "property": "refractive index and optical absorption", "method": {"name": "r²SCAN by independent particles, moved to HSE06's gap, without excitons, local fields, phonons or spin–orbit coupling", "program": "dft", "known_error": "We have no test on magnets, and in our tests on 54 other crystals with direct gaps over 1.2 eV, it missed the refractive index measured below the gap by 3% on average."}, "notes": ["Spin–orbit coupling, which is left out, splits a partly filled f shell, and may change the gap and this spectrum markedly.", "HSE06 can hold up moments and open a false gap in a compound that is really a metal, as many with one d electron or a mixed valence are.", "The onsets share the error of HSE06's gap. We have no test on such magnets, and in our tests on four magnetic dioxides of actinides HSE06 missed the measured gap by 0.3 eV on average.", "The remaining notes are on the crystal's structure and ground state.", "A partly filled 5f shell has several states in r²SCAN, and a calculation can end in one that is up to 0.1 eV per atom above the lowest, with another gap and another ranking of the magnetic orders.", "The ground state's moments on neptunium are the spins alone, without the orbital moments that spin–orbit coupling brings. The real moments on neptunium, and their order, may be quite different, or they may vanish.", "r²SCAN puts the filled 5f levels of neptunium too high and the empty ones too low, so the real gap may be much wider than r²SCAN's, as it was by 1.5 to 2 eV in our tests of three dioxides.", "r²SCAN can choose the wrong magnetic order, or give one to a crystal that really has none."], "caution": "Some of these results are doubtful; see the notes after them.", "values": {"refractive_index_at_long_wavelengths": 2.38, "electronic_permittivity": 5.65, "refractive_index_at_589_nm": 2.51, "refractive_index_at_589_nm_by_polarisation": {"along a": 2.68, "along b": 2.24, "along c": 2.58}, "birefringence_at_long_wavelengths": 0.361, "birefringence_at_589_nm": 0.436, "abbe_number": null, "onset_of_direct_absorption_at_1_per_μm_eV": 2.77, "onset_above_band_gap_eV": 0.56, "onset_of_direct_absorption_at_10_per_μm_eV": 3.52, "direct_absorption_at_589_nm_per_μm": 0, "efficiency_of_an_ideal_solar_cell_0.5_μm_thick_by_direct_absorption_percent": 5.5}, "structure": {"cell": {"a": 6.875, "b": 7.106, "c": 6.47}, "sites": [["Tl", "4k", 0, 0, 0.2373], ["Cr", "2b", 0.5, 0, 0], ["Np", "2c", 0.5, 0, 0.5], ["O", "4g", 0.2316, 0, 0], ["O", "4h", 0.2049, 0, 0.5], ["O", "8n", 0, 0.3242, 0.2399]], "relaxed_in": "r²SCAN", "starting_structure": "a calculated one from the Alexandria database"}, "ground_state": {"method": "r²SCAN", "program": "dft", "energy_above_hull_meV_per_atom": 130, "magnetic_order": "antiferromagnetic"}, "notes_on_the_results": {"notes": ["Every transition is moved up by 1.69 eV, which makes the least direct gap 2.29 eV, as in HSE06. The band gap in HSE06 is 2.20 eV, and without phonons nothing is absorbed between the two.", "The transition across r²SCAN's least direct gap is forbidden or nearly so: its Kane energy 2|p|²/m is under 0.01 eV. The first transition at that point whose mean Kane energy is 1 eV or more lies 2.95 eV higher.", "Direct absorption that is under 1 per μm, but can still matter in a thick piece, begins at the least direct gap of 2.29 eV.", "Some polarisation reaches 1 per μm at 2.72 eV, and at 3.28 eV all of them do, a spread of 0.56 eV. By axis, it is first reached at 2.75 eV along a, 2.74 eV along b and 3.10 eV along c. In between, the strongest absorption falls back to 1.2 per μm, at 3.10 eV.", "Up to 9 eV, the mean ε₂, smoothed by 0.1 eV, has peaks of 5.9 at 4.7 eV, 7.6 at 6.0 eV and 5.5 at 7.8 eV.", "The mean index rises by 0.1206 from 656 to 486 nm, for an Abbe number of 12.5, which doesn't count, since the crystal absorbs at or near those wavelengths.", "Sunlight (AM1.5G) offers 10.6 mA/cm² above the band gap of 2.20 eV, of which a film 500 nm thick on a mirror, with no reflection at its front, absorbs 3.2 by direct transitions. With only the radiative loss of a perfect absorber with that gap, a film's efficiency would be 5.5%. That is as uncertain as the absorption near the edge.", "The shift exceeds the gap that it corrects, so the strength of the absorption near the edge is uncertain. Where that absorption is strong, the index is uncertain too, even at long wavelengths. In a magnet one shift for all transitions is crude, and those within an ion's own shell, which colour many such crystals, are missing. With Tl and Np, spin–orbit coupling could lower the edge by anything from almost nothing to about 1.2 eV, and no value from this spectrum is corrected for that. If p, d or f levels of Tl and Np form a band edge, spin–orbit coupling mixes them, which can brighten a weak or forbidden transition, though not one that parity forbids, and can shrink the spread between polarisations. r²SCAN misplaces the f levels of Np, so the transitions from or to them are unreliable.", "The order of its spins splits polarisations that the given structure makes alike, so the spread of the onsets is unsure, and the birefringence may owe something to that order."]}, "run_times": {"this_property": ["HSE06 single point with band energies, 2 runs (24 atoms, 30 k-points, bands at 6 k-points, spin-polarised): 10 to 11 min each on 16 vCPUs (Intel Xeon).", "PBEsol+U single point, 2 runs (24 atoms, 12 k-points, spin-polarised): 26 to 45 s each on 4 vCPUs (Intel Xeon).", "PBEsol+U search for the lowest filling of the orbitals (24 atoms, 12 k-points, spin-polarised, light settings): 4.3 min on 4 vCPUs (Intel Xeon).", "r²SCAN single point with independent-particle optics, 2 runs (24 atoms, 128 k-points, spin-polarised): 73 s (1 k-point for the optics, 65 empty bands) and 18 min (104 empty bands, k·p interpolation between the k-points) on 16 vCPUs (Intel Xeon).", "Together these used 11 vCPU-hours."]}}